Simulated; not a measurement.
{"formula": "ScTiP", "space_group": "P4/nmm", "property": "relaxed structure and formation energy", "method": {"name": "r²SCAN", "program": "dft", "known_error": "On compounds other than oxides and halides in our tests, it missed measured formation enthalpies by 0.06 eV per atom and volumes by 1.6% on average. Its competing phases and elements may have used any of our builds. Put on one zero, their energies agreed within 0.13 meV per atom in nine of ten, but about one magnetic run in fifty ended in another state."}, "notes": ["A learned potential took the relaxation's first steps, and DFT finished it. No distortion of lower symmetry was looked for, except any that an order of spins or orbitals brings, so the crystal may be unstable against one.", "The hull is built from a list of measured and predicted phases of these elements, in the same method. Most of those were relaxed by a learned potential and then loosely by DFT, which in a few left the potential's cell as it was.", "In our tests the cohesive energies of 22 transition metals missed by 0.4 eV per atom on average, and a compound carries its elements' errors in proportion.", "The states at the Fermi level are averaged over about 0.1 eV.", "The formation energy is relative to hcp Sc (ferromagnetic in r²SCAN, unlike the real metal; the moments lower that metal by about 40 meV per Sc atom), ω-Ti (lower in r²SCAN than its usual form) and black P (measured enthalpies usually start from red P or else from white P, which lies higher).", "Our list of phases has no other structure of this formula, so none was compared."], "caution": "Some of these results are doubtful; see the notes after them.", "structure": {"origin_choice": 2, "cell": {"a": 3.748, "c": 7.101}, "sites": [["Sc", "2c", 0.25, 0.25, 0.3568], ["Ti", "2a", 0.75, 0.25, 0], ["P", "2c", 0.25, 0.25, 0.7441]], "relaxed_in": "r²SCAN", "before_relaxation": {"source": "a calculated one from the Alexandria database", "space_group": "P4/nmm", "origin_choice": 2, "cell": {"a": 3.753, "c": 7.092}, "sites": [["Sc", "2c", 0.25, 0.25, 0.3565], ["Ti", "2a", 0.75, 0.25, 0], ["P", "2c", 0.25, 0.25, 0.7435]]}}, "values": {"formation_energy_eV_per_atom": -1.243, "energy_above_hull_meV_per_atom": 0, "cohesive_energy_eV_per_atom": 5.28, "band_gap_eV": 0.0, "states_at_fermi_level_per_eV_per_atom": 0.65, "unenhanced_sommerfeld_coefficient_mJ_per_K2_per_mol_of_atoms": 1.54, "density_g_per_cm3": 4.12, "volume_Å3_per_atom": 16.63, "magnetic_order": "ferromagnetic", "kind_of_order_is_decided_in_this_method": false, "net_moment_μB_per_formula_unit": 0.45, "dimensions_of_bonding": 3, "is_polar": false, "nearest_neighbours_Å": {"Ti–P": 2.61, "Sc–P": 2.75}, "neighbours": {"Sc": "5 P at 2.75 Å, 4 Ti at 3.15 Å and 4 Sc at 3.34 Å", "Ti": "4 P at 2.61 Å, 4 Ti at 2.65 Å and 4 Sc at 3.15 Å [TiP₄ tetrahedron, angles 92 to 119°]", "P": "4 Ti at 2.61 Å and 5 Sc at 2.75 Å"}, "lowest_mixture_of_other_formulas": [{"formula": "Sc3P2", "space_group": "Pnma", "share_of_atoms": 0.556, "formation_energy_eV_per_atom": -1.425, "structure_is_from": "the Materials Project"}, {"formula": "Ti3P", "space_group": "P4_2/n", "share_of_atoms": 0.444, "formation_energy_eV_per_atom": -0.927, "structure_is_from": "the Materials Project"}], "energy_above_that_mixture_meV_per_atom": -40}, "notes_on_the_results": {"notes": ["Through its 5 P, Sc shares edges with 8 Sc and 4 Ti, and corners with 4 Sc (Sc–P–Sc 150°) and 12 Ti. Through its 4 P, Ti shares edges with 4 Sc and 4 Ti, and corners with 12 Sc and 4 Ti (Ti–P–Ti 92°).", "The relaxed crystal is itself among the listed phases, one from Alexandria.", "The magnetic order is undecided, since the lowest states are too close to rank with confidence. DFT often gives a metal weak moments that the real one lacks, so this one's may not be real."]}, "run_times": {"relaxation_and_ground_state": ["The learned potential PET-MAD, first guess at the structure, which DFT may not use (6 atoms): 20 s on 4 vCPUs (Intel Xeon).", "r²SCAN single point, 4 runs (6 atoms): from 7 s (1,024 k-points) to 14 s (968 k-points, spin-polarised) on 4 vCPUs, summing to 43 s.", "r²SCAN relaxation (6 atoms, 384 k-points, spin-polarised, 5 steps): 6 s on 16 vCPUs (AMD EPYC).", "r²SCAN relaxation (6 atoms, 384 k-points, 4 steps): 5 s on 4 vCPUs (AMD EPYC 9R45).", "r²SCAN relaxation (12 atoms, 512 k-points, spin-polarised, 4 steps): 5 s on one H100 GPU.", "r²SCAN single point, 8 runs (light settings): from 6 s (6 atoms, 432 k-points) to 33 s (12 atoms, 256 k-points, spin-polarised) on 4 vCPUs (AMD EPYC), summing to 2.1 min.", "r²SCAN single point, 6 runs (12 atoms, spin-polarised): from 12 s (216 k-points, light settings) to 85 s (512 k-points) on 16 vCPUs (AMD EPYC), summing to 2.8 min.", "r²SCAN relaxation (12 atoms, 512 k-points, spin-polarised, 4 steps): 61 s on 16 vCPUs (AMD EPYC).", "r²SCAN single point with band energies (6 atoms, 1,024 k-points, bands at 214 k-points, spin-polarised): 48 s on 4 vCPUs (Intel Xeon Platinum 8488C).", "Together these used 78 vCPU-minutes and 5 s of an H100."]}}